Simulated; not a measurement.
{"reaction": "PCl2(NHtBu) → PCl2 + NHtBu", "what": "Loss of NHtBu from (tert-butylamino)dichlorophosphine as a radical, in the gas", "ligands": {"NHtBu": "tert-butylamido"}, "about": "Each species is calculated as one uncharged molecule in vacuum, in its lowest form found, whatever its form in a real solid, liquid or vapour. Molecules are chosen to fill series, and some have never been made.", "series": ["Loss of NHtBu from MCl2(NHtBu) as a radical, in the gas", "Loss of X from PCl2X as a radical, in the gas", "Loss of NHtBu from P(NHtBu)Z2 as a radical, in the gas"], "method": {"program": "The DFT code, in Gaussian basis sets, with all electrons and scalar relativity (X2C).", "structures": "Shapes, conformers and spins were searched with the learned potential OrbMol-v2. The lowest few of each spin were then relaxed in PBE0-D3(BJ), which also gave the harmonic vibrations. That used x2c-TZVPPall on C and H, and the energies' basis on other atoms.", "energies": "Single points on those structures, each with a search for lower electronic states, in x2c-TZVPPall (quadruple zeta from K on) with added diffuse functions, and with no counterpoise correction. Open shells are unrestricted, and so is a singlet where that lowers it. Each species has the spin that is lowest in ωB97M-V, which is the main method. ωB97M(2) is a double hybrid.", "CCSD(T)": "On restricted Hartree–Fock orbitals, in x2c-TZVPPall, plus MP2's change on going to x2c-QZVPPall with added diffuse functions. Hf to Hg instead have cc-pwCVTZ-PP and cc-pwCVQZ-PP, with core potentials. The valence is correlated, with any shells just under it, and the rest is frozen. It isn't extrapolated to a complete basis.", "thermal_terms": "An ideal gas at 1 bar, of rigid rotors with PBE0-D3(BJ)'s unscaled harmonic vibrations. The entropy of modes under about 100 cm⁻¹ is damped by Grimme's formula. Only one conformer counts, so entropies and free energies of floppy molecules are rough. All the methods share these terms, and the spin–orbit shift.", "charges_and_bond_orders": "Intrinsic charges and spin populations come from the DFT code's own form of intrinsic atomic orbitals, and bond orders are Wiberg–Mayer indices in similar orbitals.", "spin_orbit_coupling": "Only degenerate radicals' first-order lowering is counted, from their PBE0 orbitals, or for a free atom from the DFT code's built-in PBE atom."}, "check_against_measurements": "This reaction counts as unchecked, as the check had too few cases like it. On 36 measured main-group bond enthalpies (nearly all to H, halogens or alkyls, and none of them to Ga or In), ωB97M-V is off by a mean of 10 kJ/mol (3.1%), and passes the marks that were set beforehand.", "check_of_the_search": "Of 139 random reactions that were searched again, with 2.5 times the effort and other random starts, 0 of 263 species and 2 of 32 saddles came out over 4 kJ/mol lower. The largest fall in a barrier was 41 kJ/mol (13%). The reaction enthalpies moved by a mean of 0.1 kJ/mol (0.04%). That leaves out 1 whose repeat hadn't ended.", "products_less_reactants": {"enthalpy_at_298_K_kJ_per_mol": {"ωB97M-V": 327.1, "PBE0-D3(BJ)": 311.0, "r²SCAN-D4": 296.2, "ωB97M(2)": 330.8, "CCSD(T)": 321.3}, "agreement": "The 5 values agree on its sign. They span 35 kJ/mol, or 11% of ωB97M-V's.", "its_parts_kJ_per_mol": {"ωB97M-V electronic energy": 340.1, "spin–orbit shift": 0.0, "PBE0-D3(BJ) zero-point energy": -15.1, "heating to 298 K": 2.1}, "PBE0-D3(BJ)_entropy_at_298_K_J_per_mol_K": 191, "ωB97M-V_Gibbs_energy_at_1_bar_kJ_per_mol": {"298 K": 270, "500 K": 230, "700 K": 190}, "D3(BJ)_dispersion's_part_of_PBE0's_value_kJ_per_mol": 16.9}, "the_broken_bond_in_PBE0-D3(BJ)": {"ligand": "NHtBu", "distances_Å": {"P–N": 1.657}, "bond_order": 1.05, "relaxed_force_constant_N_per_m": 445, "ligand's_intrinsic_charge_e": -0.2, "ligand's_Bader_charge_e": -0.64, "electronic_energy_to_part_the_unrelaxed_fragments_kJ_per_mol": 337, "their_relaxation_afterwards_kJ_per_mol": {"the rest": -7, "the ligand": -7}}, "ceilings_on_the_rate": {"method": "A rough ceiling, as no path was searched: the equilibrium constant, times the rate at which the two products would rejoin if every collision of hard spheres 5 Å across did so, and at most kT/h. A barrier to rejoining, a change of spin or the need to line up makes the real rate lower, perhaps by powers of ten. It's the forward rate alone, in the high-pressure limit, so a small molecule at a reactor's pressure can be far slower, and a surface far faster. The rates aren't checked against measurements, and an error of 10 kJ/mol changes one 8-fold at 300 °C. The methods share their entropies, whose error can be tenfold too, and isn't in the spread.", "200 °C": {"log10_of_the_rate_per_s": {"ωB97M-V": -16.2, "PBE0-D3(BJ)": -14.4, "r²SCAN-D4": -12.8, "ωB97M(2)": -16.6, "CCSD(T)": -15.6}, "spread_across_methods_in_powers_of_ten": 3.8, "in_ωB97M-V": {"set_by": "the products' parting", "ΔH_kJ_per_mol": 326, "log10_of_the_prefactor_of_exp(−ΔH/RT)_per_s": 19.8}}, "300 °C": {"log10_of_the_rate_per_s": {"ωB97M-V": -9.9, "PBE0-D3(BJ)": -8.4, "r²SCAN-D4": -7.1, "ωB97M(2)": -10.2, "CCSD(T)": -9.4}, "spread_across_methods_in_powers_of_ten": 3.1, "in_ωB97M-V": {"set_by": "the products' parting", "ΔH_kJ_per_mol": 325, "log10_of_the_prefactor_of_exp(−ΔH/RT)_per_s": 19.7}}, "400 °C": {"log10_of_the_rate_per_s": {"ωB97M-V": -5.5, "PBE0-D3(BJ)": -4.2, "r²SCAN-D4": -3.1, "ωB97M(2)": -5.7, "CCSD(T)": -5.0}, "spread_across_methods_in_powers_of_ten": 2.7, "in_ωB97M-V": {"set_by": "the products' parting", "ΔH_kJ_per_mol": 324, "log10_of_the_prefactor_of_exp(−ΔH/RT)_per_s": 19.7}}}, "species": [{"species": "PCl2(NHtBu)", "name": "(tert-butylamino)dichlorophosphine", "formula": "C4H10Cl2NP", "spin": "singlet", "starts_relaxed": {"by the learned potential": 32, "by DFT, until clearly higher": 3}, "in_PBE0-D3(BJ)": {"bonds_to_the_centre": [{"ligand": "Cl", "count": 1, "distances_Å": {"P–Cl": 2.061}, "bond_order": 0.9, "relaxed_force_constant_N_per_m": 238, "ligand's_intrinsic_charge_e": -0.27}, {"ligand": "Cl", "count": 1, "distances_Å": {"P–Cl": 2.116}, "bond_order": 0.79, "relaxed_force_constant_N_per_m": 173, "ligand's_intrinsic_charge_e": -0.34}, {"ligand": "NHtBu", "count": 1, "distances_Å": {"P–N": 1.657}, "bond_order": 1.05, "relaxed_force_constant_N_per_m": 445, "ligand's_intrinsic_charge_e": -0.2}], "angles_degrees": {"Cl–P–Cl": [98], "Cl–P–N": [97, 106]}, "centre's_charge_e": {"intrinsic": 0.81, "Bader": 1.8}, "dipole_moment_D": 3.58, "highest_filled_level_eV": -7.4, "orbital_gap_eV": 6.58, "zero_point_energy_kJ_per_mol": 374.6, "entropy_at_298_K_J_per_mol_K": 428, "strongest_harmonic_infrared_bands_[cm⁻¹,km/mol]": [[441, 115], [530, 82], [591, 118], [1026, 82], [1257, 119]], "atoms_Å": "P 0.000 0.000 0.000; Cl -1.947 0.403 0.543; Cl -0.408 -1.219 -1.681; C 2.753 1.097 -0.346; C 1.690 1.912 -1.067; C 1.811 1.710 -2.576; C 1.844 3.388 -0.721; N 0.351 1.498 -0.614; H 2.696 0.037 -0.603; H 3.740 1.454 -0.643; H 2.663 1.196 0.737; H 2.789 2.044 -2.928; H 1.048 2.286 -3.105; H 1.685 0.660 -2.839; H 2.811 3.761 -1.063; H 1.771 3.539 0.357; H 1.066 3.983 -1.204; H -0.401 1.995 -1.073"}}, {"species": "PCl2", "name": "phosphorus dichloride", "formula": "Cl2P", "spin": "doublet", "⟨S²⟩_in_ωB97M-V": 0.753, "starts_relaxed": {"by the learned potential": 8, "by DFT, until clearly higher": 3}, "in_PBE0-D3(BJ)": {"bonds_to_the_centre": [{"ligand": "Cl", "count": 2, "distances_Å": {"P–Cl": 2.034}, "bond_order": 1.05, "relaxed_force_constant_N_per_m": 269, "ligand's_intrinsic_charge_e": -0.21}], "angles_degrees": {"Cl–P–Cl": [102]}, "centre's_charge_e": {"intrinsic": 0.42, "Bader": 1.13}, "centre's_intrinsic_spin_population": 0.84, "dipole_moment_D": 0.57, "highest_filled_level_eV": -6.64, "orbital_gap_eV": 3.46, "zero_point_energy_kJ_per_mol": 7.6, "entropy_at_298_K_J_per_mol_K": 287, "strongest_harmonic_infrared_bands_[cm⁻¹,km/mol]": [[207, 1], [524, 145], [534, 38]], "atoms_Å": "P 0.000 0.000 0.000; Cl -0.631 -0.293 1.912; Cl 1.690 -1.129 -0.078"}}, {"species": "NHtBu", "name": "tert-butylaminyl radical", "formula": "C4H10N", "smiles": "CC(C)(C)[NH]", "spin": "doublet", "⟨S²⟩_in_ωB97M-V": 0.754}], "run_times": ["search over shapes, conformers and spins, with the learned potential OrbMol-v2, 3 runs (3 to 18 atoms): 11 to 159 s each on 4 vCPUs (AMD EPYC).", "PBE0-D3(BJ) relaxations and vibrations, in the DFT code (18 atoms): 529 s on 8 vCPUs (Intel Xeon).", "single points in four functionals, with PBE0's charges and bond orders, in the DFT code (18 atoms): 96 s on 8 vCPUs (AMD EPYC).", "PBE0-D3(BJ) relaxations and vibrations, in the DFT code, 2 runs (3 to 15 atoms): 29 to 48 s each on 4 vCPUs (AMD EPYC).", "single points in four functionals, with PBE0's charges and bond orders, in the DFT code, 2 runs (3 to 15 atoms): 11 to 65 s each on 4 vCPUs (AMD EPYC).", "CCSD(T) in a triple-zeta basis, and MP2 in a quadruple-zeta one, in the DFT code, 2 runs (15 to 18 atoms): 133 to 408 s each on 16 vCPUs (AMD EPYC).", "CCSD(T) in a triple-zeta basis, and MP2 in a quadruple-zeta one, in the DFT code (3 atoms): 9 s on 4 vCPUs (AMD EPYC).", "PBE0-D3(BJ) single points of the two unrelaxed fragments, in the DFT code (15 atoms): 9 s on 4 vCPUs (AMD EPYC)."]}